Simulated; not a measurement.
{"formula": "Cr5S8", "space_group": "C2/m", "property": "relaxed structure and formation energy", "method": {"name": "r²SCAN", "program": "dft", "known_error": "On magnetic metals in our tests, it missed measured formation enthalpies by 0.08 eV per atom and volumes by 2% on average."}, "notes": ["A learned potential took the relaxation's first steps, and DFT finished it. No distortion of lower symmetry was looked for, except any that an order of spins or orbitals brings, so the crystal may be unstable against one.", "The hull is built from a list of measured and predicted phases of these elements, in the same method. Most of those were relaxed by a learned potential and then loosely by DFT, which in a few left the potential's cell as it was.", "In our tests the cohesive energies of 22 transition metals missed by 0.4 eV per atom on average, and a compound carries its elements' errors in proportion.", "The states at the Fermi level are averaged over about 0.1 eV.", "A label such as Cr1 counts that element's sites, in the structure's order.", "The formation energy is relative to antiferromagnetic bcc Cr and orthorhombic S₈.", "Without a U, r²SCAN can turn an insulating sulfide or selenide with moments into a metal, as r²SCAN did GaV₄S₈ in our tests, though most such metals had no gap in HSE06 either.", "r²SCAN can give a metal moments that are too large, or that the real one lacks, and can choose the wrong order.", "r²SCAN's large moments on Cr made several metals' volumes over 5% too large in our tests."], "caution": "Some of these results are doubtful; see the notes after them.", "values": {"formation_energy_eV_per_atom": -0.975, "energy_above_hull_meV_per_atom": 29, "cohesive_energy_eV_per_atom": 4.13, "band_gap_eV": 0.0, "states_at_fermi_level_per_eV_per_atom": 0.2, "unenhanced_sommerfeld_coefficient_mJ_per_K2_per_mol_of_atoms": 0.47, "density_g_per_cm3": 3.8, "volume_Å3_per_atom": 17.36, "magnetic_order": "ferrimagnetic", "kind_of_order_is_decided_in_this_method": false, "net_moment_μB_per_formula_unit": 8.0, "dimensions_of_bonding": 3, "is_polar": false, "nearest_neighbours_Å": {"Cr–S": 2.33}, "neighbours": {"Cr1": "6 S (4 at 2.40 and 2 at 2.44 Å) and 2 Cr at 2.89 Å [CrS₆ octahedron, angles 86 to 94°]", "Cr2": "6 S (2 at 2.33, 2 at 2.41 and 2 at 2.45 Å) [CrS₆ octahedron, angles 81 to 96°]", "Cr3": "6 S (1 at 2.33, 2 at 2.39 and 3 at 2.41 Å) and 1 Cr at 2.89 Å [CrS₆ octahedron, angles 86 to 97°]", "S1": "4 Cr (1 at 2.41, 1 at 2.44 and 2 at 2.45 Å)", "S2": "3 Cr at 2.33 Å", "S3": "4 Cr (1 at 2.39, 1 at 2.40 and 2 at 2.41 Å)"}, "lowest_mixture_of_other_formulas": [{"formula": "Cr2S3", "space_group": "R-3", "share_of_atoms": 0.962, "formation_energy_eV_per_atom": -1.044, "structure_is_from": "the Materials Project"}, {"formula": "S", "share_of_atoms": 0.038}], "energy_above_that_mixture_meV_per_atom": 29}, "structure": {"cell": {"a": 10.974, "b": 6.869, "c": 8.033, "beta": 131.8}, "sites": [["Cr", "2a", 0, 0, 0], ["Cr", "4h", 0, 0.2724, 0.5], ["Cr", "4i", 0.2663, 0, 0.006], ["S", "4i", 0.0207, 0, 0.3224], ["S", "4i", 0.458, 0, 0.6721], ["S", "8j", 0.213, 0.239, 0.1702]], "relaxed_in": "r²SCAN", "before_relaxation": {"source": "a calculated one from the Materials Project", "space_group": "C2/m", "cell": {"a": 11.156, "b": 6.868, "c": 8.076, "beta": 132.33}, "sites": [["Cr", "2a", 0, 0, 0], ["Cr", "4h", 0, 0.2723, 0.5], ["Cr", "4i", 0.2726, 0, 0.0077], ["S", "4i", 0.0167, 0, 0.319], ["S", "4i", 0.4564, 0, 0.6685], ["S", "8j", 0.2144, 0.2367, 0.1694]]}}, "notes_on_the_results": {"notes": ["Learned potentials relaxed some other structures of this formula and put them higher, and DFT didn't calculate them, so one may still be lower. The nearest is in space group P-3m1, and is estimated to lie about 35 meV per atom higher.", "The relaxed crystal is itself among the listed phases, one from the Materials Project, and the Materials Project or the COD lists a sample in its space group.", "The magnetic order is undecided, since the lowest states are too close to rank with confidence.", "Against the structure on which the magnetic orders were first compared, the lowest one's relaxation strains the crystal by up to 1.8% and shifts atoms by up to 0.06 Å.", "It has no gap, as the valence and conduction bands overlap, by at least 0.29 eV."]}, "run_times": {"relaxation_and_ground_state": ["r²SCAN single point, 2 runs (13 atoms): 12 s (45 k-points, spin-polarised) and 19 s (192 k-points, light settings) on 4 vCPUs (AMD EPYC).", "r²SCAN single point, 27 runs (spin-polarised): from 9 s (13 atoms, 192 k-points, light settings) to 86 s (26 atoms, 108 k-points, light settings) on 16 vCPUs, summing to 17 min.", "r²SCAN relaxation, 4 runs (spin-polarised): from 43 s (13 atoms, 180 k-points, 6 steps) to 2.6 min (13 atoms, 180 k-points, 11 steps) on 16 vCPUs, summing to 7.9 min.", "r²SCAN single point with band energies, 4 runs (13 atoms, 384 k-points, spin-polarised): from 22 s (bands at 53 k-points) to 94 s (bands at 271 k-points) on 16 vCPUs, summing to 2.9 min.", "Together these used 7.5 vCPU-hours."]}}